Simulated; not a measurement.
{"formula": "Y2I2Cl", "space_group": "C2/m", "property": "band gap", "method": {"name": "HSE06, without phonons or spin–orbit coupling, but for the values that name the coupling", "program": "dft", "known_error": "In our tests on 27 semiconductors to which it gave under 1 eV, HSE06 missed the measured gap by 0.2 eV on average."}, "notes": ["HSE06's band edges were sought on its k-mesh, at points where the ground state's bands lie at or near their edges, and where its own levels pointed to a narrower gap. So a place that symmetry doesn't fix is usually taken from those bands, and is only rough.", "The change that spin–orbit coupling makes to the gap is from HSE06 made self-consistent with it.", "Coordinates of k are in the reciprocal axes of the conventional cell."], "values": {"band_gap_eV": 0.98, "gap_type": "indirect", "valence_top_at": "zone-boundary point k = (1, 0, −0.5)", "conduction_bottom_at": "near k = (0, 0.42, 0)", "least_direct_gap_eV": 1.15, "least_direct_gap_at": "zone-boundary point k = (1, 0, 0)", "band_gap_with_spin_orbit_eV": 0.97, "least_direct_gap_with_spin_orbit_eV": 1.15}, "structure": {"cell": {"a": 17.116, "b": 4, "c": 12.001, "beta": 123.98}, "sites": [["Y", "4i", 0.081, 0, 0.4664], ["Y", "4i", 0.3659, 0, 0.2262], ["I", "4i", 0.1448, 0, 0.9866], ["I", "4i", 0.2548, 0, 0.3591], ["Cl", "4i", 0.4568, 0, 0.7141]], "relaxed_in": "r²SCAN+rVV10", "starting_structure": "a calculated one from the Open Quantum Materials Database"}, "ground_state": {"method": "r²SCAN+rVV10", "program": "dft", "energy_above_hull_meV_per_atom": 41, "band_gap_eV": 0.7, "band_gap_with_spin_orbit_eV": 0.69, "magnetic_order": "none"}, "run_times": {"this_property": ["HSE06 single point with band energies, 2 runs (10 atoms): 15 s (16 k-points, bands at 2 k-points) and 37 s (54 k-points, bands at 7 k-points) on 16 vCPUs (Intel Xeon).", "HSE06+SOC single point with band energies (10 atoms, 16 k-points, bands at 2 k-points): 2.2 min on 16 vCPUs (Intel Xeon).", "Together these used 49 vCPU-minutes."]}}